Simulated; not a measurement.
{"formula": "SrGaS3", "space_group": "P-1", "property": "lattice thermal conductivity", "of": {"temperature_K": 600}, "method": {"name": "the phonons' Boltzmann equation with three-phonon, four-phonon and isotope scattering, and wave-like tunnelling between branches, on forces from r²SCAN", "program": "The DFT code, phono3py 4.13 and FourPhonon 1.3, with our own scripts for the force constants", "known_error": "In our test of r²SCAN near 300 K on 7 crystals with such strongly damped phonons, it was typically a factor of 1.4 from the measured value, and mostly too low."}, "notes": ["The crystal is taken as perfectly ordered, and any mixing of its elements on one kind of site, as in a solid solution, would usually lower the conductivity, and greatly if their masses differ widely.", "The conductivity is a mean over directions, for the perfect lattice as it is at 0 K, whether or not that survives to this temperature.", "The force constants were fitted to the forces in 142 randomly displaced supercells, with Born charges found by perturbation theory with r²SCAN.", "The strongest bonds set the cubic forces' share, which says little of a loosely held atom.", "The carriers' medians are weighted by the heat that each mode carries, and that of the free path needn't be the product of the other two. These medians follow whichever modes still carry the heat, so more scattering can raise them.", "Branches are counted from the lowest at each wavevector.", "The phonons' mesh has 1,053 wavevectors, and a listed mode's share of the heat is that of all its equivalent wavevectors together. The modes nearest Γ also stand for the longer waves that the mesh misses, so their shares, and those of the lowest frequencies, depend on the mesh.", "Tunnelling between branches is in the conductivity, and is left out of the shares of the heat and of the medians.", "An element's sites are numbered in the order in which the structure lists them.", "Wavevectors q are in the reciprocal axes of the conventional cell.", "The remaining notes are on the crystal's structure and ground state.", "The gap in r²SCAN is typically 20 to 30% too narrow, by our tests."], "caution": "Some of these results are doubtful; see the notes after them.", "values": {"conductivity_W_per_m_K": 1.1, "conductivity_by_axis_W_per_m_K": {"a": 0.84, "b": 1.2, "c": 1.2}, "principal_conductivities_W_per_m_K": [0.75, 1.2, 1.3], "isotopically_pure_conductivity_W_per_m_K": 1.1, "conductivity_in_100_nm_grains_W_per_m_K": 0.89, "conductivity_by_axis_within_one_100_nm_grain_W_per_m_K": {"a": 0.7, "b": 0.98, "c": 0.98}, "frequency_below_which_heat_is_carried_in_100_nm_grains_cm-1": {"50%": 43, "90%": 123}, "percent_of_heat_by_the_lowest_three_branches_in_100_nm_grains": 72, "lattice_thermal_diffusivity_mm2_per_s": 0.64, "isochoric_heat_capacity_MJ_per_m3_K": 1.68, "heat_carriers": {"median_free_path_nm": 13, "median_speed_km_per_s": 2.2, "median_lifetime_ps": 4.8, "percent_of_heat_capacity_that_carries_half_the_heat": 0.64}, "frequency_below_which_heat_is_carried_cm-1": {"50%": 36, "90%": 109}, "percent_of_heat_by_frequency_cm-1": {"0 to 20": 20, "20 to 40": 35, "40 to 60": 19, "60 to 80": 7, "80 to 100": 6, "100 to 120": 4, "120 to 140": 2, "140 to 160": 1, "160 to 180": 1, "180 to 200": 1, "over 200": 5}, "percent_of_heat_by_branch": {"1": 27, "2": 27, "3": 24, "4": 3, "5": 2, "6": 2, "7 to 30": 15}, "modes_that_carry_the_most_heat": [{"branch": 3, "at": "q = (0, 0, 1/9)", "equivalent_wavevectors": 2, "frequency_cm-1": 24, "speed_km_per_s": 4.5, "lifetime_ps": 23, "percent_of_heat": 3.1}, {"branch": 1, "at": "q = (0, 0, 1/9)", "equivalent_wavevectors": 2, "frequency_cm-1": 12, "speed_km_per_s": 3.1, "lifetime_ps": 43, "percent_of_heat": 2.8}, {"branch": 3, "at": "q = (0, 1/9, 0)", "equivalent_wavevectors": 2, "frequency_cm-1": 23, "speed_km_per_s": 4.5, "lifetime_ps": 17, "percent_of_heat": 2.4}, {"branch": 3, "at": "q = (1/13, 0, 0)", "equivalent_wavevectors": 2, "frequency_cm-1": 23, "speed_km_per_s": 4.2, "lifetime_ps": 14, "percent_of_heat": 2.0}, {"branch": 1, "at": "q = (1/13, 0, 0)", "equivalent_wavevectors": 2, "frequency_cm-1": 12, "speed_km_per_s": 2.2, "lifetime_ps": 51, "percent_of_heat": 1.9}, {"branch": 2, "at": "q = (0, 0, 1/9)", "equivalent_wavevectors": 2, "frequency_cm-1": 14, "speed_km_per_s": 2.6, "lifetime_ps": 38, "percent_of_heat": 1.7}, {"branch": 2, "at": "q = (1/13, −1/9, 0)", "equivalent_wavevectors": 2, "frequency_cm-1": 16, "speed_km_per_s": 2.9, "lifetime_ps": 30, "percent_of_heat": 1.5}, {"branch": 2, "at": "q = (0, 1/9, 0)", "equivalent_wavevectors": 2, "frequency_cm-1": 15, "speed_km_per_s": 2.8, "lifetime_ps": 27, "percent_of_heat": 1.5}], "heat_capacity_weighted_anharmonic_linewidth_percent_of_frequency": 6.6, "cubic_forces_at_classical_thermal_displacements_percent_of_harmonic": 27, "four_phonon_percent_of_heat_carrying_phonons_scattering": 15, "tunnelling_percent_of_conductivity": 22}, "structure": {"cell": {"a": 4.59, "b": 7.247, "c": 7.345, "alpha": 81.73, "beta": 84.58, "gamma": 85.36}, "sites": [["Sr", "2i", 0.2412, 0.3371, 0.3013], ["Ga", "2i", 0.0532, 0.1333, 0.8158], ["S", "2i", 0.1812, 0.9199, 0.4417], ["S", "2i", 0.2345, 0.8357, 0.9166], ["S", "2i", 0.288, 0.386, 0.7034]], "relaxed_in": "r²SCAN", "starting_structure": "a calculated one from the Alexandria database"}, "ground_state": {"method": "r²SCAN", "program": "dft", "energy_above_hull_meV_per_atom": 81, "magnetic_order": "none"}, "notes_on_the_results": {"notes": ["The direction of the lowest principal value lies 24° from a.", "The conductivity would be 14% higher without four-phonon scattering, and unchanged in the relaxation-time approximation.", "Our own correction for the longest sound waves, which phono3py's mesh samples poorly, gives 11% of the conductivity.", "The grains' walls are taken to scatter every phonon. The conductivity in grains includes 0.23 W/(m K) of tunnelling, which was calculated again with the walls' scattering added to the modes' widths. The values by axis within one grain include tunnelling.", "Tunnelling isn't calculated again for the mean values without four-phonon scattering and with one isotope of each element, but is held at 0.23 W/(m K).", "By the fitted force constants, the lowest optical mode at Γ is 71 cm⁻¹, with 80% of its kinetic energy on Sr and 14% on S (11% on S3); and the lowest mode of the waves that double the cell, at q = (0, 1/2, 1/2), is 31 cm⁻¹, with 48% of its kinetic energy on Sr, 37% on S (26% on S3 and 11% on S2) and 15% on Ga. Under 40 cm⁻¹ the fit can be off by tens of cm⁻¹, and can hide a weak instability. A mode can be low because its atoms are heavy, so these shares needn't show which atom is held most loosely.", "At 600 K its phonons are strongly damped. Heat then also shifts their frequencies, which is left out, and can change the value by a third or more.", "A separate calculation of its harmonic spectrum, by frozen waves, found no imaginary mode at its own wavevectors."]}, "run_times": {"this_property": ["Drawing of randomly displaced supercells: 1 s on 4 vCPUs (Intel Xeon).", "r²SCAN single point, 104 runs: from 4 s (40 atoms, 2×2×2 k-mesh) to 32 s (50 atoms, 12 k-points) on 16 vCPUs, summing to 19 min.", "r²SCAN single point, 42 runs: from 16 s (30 atoms, 2×2×2 k-mesh) to 48 s (30 atoms, 12 k-points) on 4 vCPUs (Intel Xeon), summing to 18 min.", "r²SCAN DFPT permittivity and Born charges with their ground state (10 atoms, 45 k-points, further k-points of its own for the field's response): 17 s on 16 vCPUs (AMD EPYC).", "phono3py and FourPhonon, phonon Boltzmann transport with three-phonon scattering and randomly sampled four-phonon processes, after a fit of force constants to given forces (10 atoms, 1,053 three-phonon q-points): 7.5 min on 16 vCPUs (AMD EPYC).", "Together these used 8.4 vCPU-hours."]}}